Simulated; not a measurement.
{"formula": "Er2V2O7", "space_group": "Fd-3m", "property": "orbital make-up of the electronic states", "method": {"name": "r²SCAN+U (U = 1 eV on V), with Löwdin's projections of the states", "program": "our DFT code", "known_error": "In our tests on eleven compounds of Cr to Ni, VASP's U, which acts on other orbitals than our DFT code's, gave the d states 1 to 9 points more of the valence edge, in one made the lowest empty state another band's, and moved the d states' centre up by up to 0.4 eV and the anion's p down by up to 0.6 in the five where those were compared, while another choice of orbitals often changes a share by 10 to 60% of itself."}, "notes": ["Our DFT code projects the states on free atoms' orbitals, made orthogonal by Löwdin's method, and our own script averages over energy, so counts and shares are approximate.", "A shell's centre is the mean energy of the middle 80% of its filled states, over all its element's atoms, and its marks are the means around their 10% and 90% points. Its count includes its share of the bonds, so a formally empty shell has one too.", "What a shell has below the lowest energy that is counted, as in the 2s bands of N, O and F, is left out, so its count can be short.", "Energies are from the valence-band top, and states are counted down to −12 eV. A shell may have gaps between its marks, so its centre is a mean and needn't be a level. Weight in a distant band can pull a mark far out, and the centre too.", "The U lowers the filled states of the shell that it acts on and raises the empty ones, so these figures depend on its size.", "The shares of the highest filled and the lowest empty state are means over any states that are degenerate with them. Those within 0.3 eV can differ, since a flatter band nearby can outweigh that state.", "The rest of the states lies in shells that aren't named, such as most elements' outer s, or in no orbital, as between the atoms. Most metals' empty p shells aren't projected on, so their neighbours' counts and shares take in part of that weight.", "The d shell of Er is wide enough to take in part of the neighbours' states, so its weight in the filled states can be too high.", "The remaining notes are on the crystal's structure and ground state.", "Er is calculated as trivalent, with its 4f electrons held in the core, so their moment and levels are left out. Its PAW file is pslibrary's, regenerated with an added f projector that was set by agreement with VASP.", "r²SCAN+U can choose the wrong magnetic order, or give one to a crystal that really has none.", "A U can give moments to a compound with one d electron that really has none, as it does the metal SrVO₃, and VO₂, whose ions really pair."], "caution": "The crystal's structure or ground state is in some doubt; see the notes after the results.", "structure": {"origin_choice": 2, "cell": {"a": 9.935}, "sites": [["Er", "16c", 0, 0, 0], ["V", "16d", 0.5, 0.5, 0.5], ["O", "8a", 0.125, 0.125, 0.125], ["O", "48f", 0.4184, 0.125, 0.125]], "relaxed_in": "r²SCAN+U (U = 1 eV on V)", "starting_structure": "a calculated one from the Materials Project"}, "values": {"filled_shells": {"Er 5d": {"electrons_per_atom": 1.1, "centre_eV": -4.25, "lower_mark_eV": -5.6, "upper_mark_eV": -2.3}, "V 3d": {"electrons_per_atom": 2.9, "centre_eV": -3.44, "lower_mark_eV": -5.7, "upper_mark_eV": -0.1}, "O 2p": {"electrons_per_atom": 4.9, "centre_eV": -3.56, "lower_mark_eV": -5.5, "upper_mark_eV": -1.8}}, "shares_within_0.3_eV_of_the_valence_band_top_percent": {"V 3d": 70, "O 2p": 26, "Er 5d": 1, "the rest": 3}, "shares_within_0.3_eV_of_the_conduction_band_bottom_percent": {"V 3d": 90, "O 2p": 8, "the rest": 2}, "shares_of_the_highest_filled_state_percent": {"V 3d": 64, "O 2p": 32, "Er 5d": 1, "the rest": 3}, "shares_of_the_lowest_empty_state_percent": {"V 3d": 96, "O 2p": 1, "the rest": 2}, "other_spins_edge_below_the_valence_band_top_eV": 1.25, "other_spins_edge_above_the_conduction_band_bottom_eV": 1.0, "top_and_bottom_have_opposite_spins": false}, "ground_state": {"method": "r²SCAN+U", "program": "our DFT code", "energy_above_hull_meV_per_atom": 37, "magnetic_order_without_4f_moments": "ferromagnetic"}, "notes_on_the_results": {"notes": ["The remaining notes are on the crystal's structure and ground state.", "Learned potentials relaxed some other structures of this formula and put them higher, and DFT didn't calculate them, so one may still be lower.", "The electrons with a U may settle in several states, and this is the lowest that a search found in this cell."]}, "run_times": {"this_property": ["Our DFT code, r²SCAN+U single point with density of states (22 atoms, 5×5×5 k-mesh, 10×10×10 k-mesh for the density of states, spin-polarised): 37 s on 16 vCPUs (Intel Xeon)."]}}